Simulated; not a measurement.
{"formula": "Ba4ScNb3O12", "space_group": "Im-3m", "property": "magnetic ground state among collinear orders", "method": {"name": "r²SCAN", "program": "dft", "known_error": "On oxides and halides that come out as metals without a U in our tests, it told rightly whether a magnet has a net moment or is an antiferromagnet in 25 of 44, and gave moments to 32 of 38 that have no magnetic order. Its competing phases and elements may have used any of our builds. Put on one zero, their energies agreed within 0.13 meV per atom in nine of ten, but about one magnetic run in fifty ended in another state."}, "notes": ["The moments are spins alone, and a site's is that within a sphere whose radius is about 0.4 of its atom's shortest bond.", "The polarisation is averaged over about 0.1 eV.", "Without a U, r²SCAN can turn an insulating oxide or halide with moments into a metal.", "r²SCAN can give a metal moments that are too large, or that the real one lacks, and can choose the wrong order."], "caution": "Some of these results are doubtful; see the notes after them.", "values": {"magnetic_order": "ferromagnetic", "kind_of_order_is_decided_in_this_method": false, "net_moment_μB_per_formula_unit": 0.61, "magnetisation_T": 0.025, "site_moments_μB": {"Nb": 0.09}, "spin_polarisation_at_fermi_level_percent": 13, "list_of_orders": [{"order": "parallel spins", "energy_meV_per_magnetic_atom": 0}, {"order": "no moments", "energy_meV_per_magnetic_atom": 8.0}, {"order": "spins opposed in 1/3 of the Nb–Nb pairs at 4.11 Å", "energy_meV_per_magnetic_atom": 8.6}]}, "structure": {"cell": {"a": 8.22}, "sites": [["Ba", "8c", 0.25, 0.25, 0.25], ["Sc", "2a", 0, 0, 0], ["Nb", "6b", 0, 0.5, 0.5], ["O", "12d", 0.25, 0, 0.5], ["O", "12e", 0.2571, 0, 0]], "relaxed_in": "r²SCAN", "starting_structure": "a calculated one from the Alexandria database"}, "ground_state": {"method": "r²SCAN", "program": "dft", "energy_above_hull_meV_per_atom": 12}, "notes_on_the_results": {"notes": ["By their coarse meshes of k-points, the list's energies can be several meV off.", "The magnetic order is undecided, since the lowest states are too close to rank with confidence. One of them has no moments, and the values are for another. The pairs that O bridges at over 140° are Nb–O–Nb at 4.11 Å (180°).", "This is the lowest state found from six collinear starts. The list's distances and energies, per Nb, are from rougher runs with fewer k-points, on the structure relaxed from parallel spins. With the full k-points, and relaxed only where that promised a gain, the best other state lies 0.6 meV per Nb higher.", "The ground state's Fermi level lies about 0.7 eV above a gap of about 2.8 eV, with 2 electrons between them for every 20 atoms."]}}